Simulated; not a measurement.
{"step": "cyclo[C(CH2CH3)(SiH2)CHCHCHCH]* → cyclo[C(CH2CH3)(SiH)CHCHCHCH]* + H*", "face": "δ-Ni₂Si(100)", "about": "Part of a network of reactions for the thermal atomic layer deposition of Ni2Si on itself. The slab was cut from the crystal at rev-vdW-DF2's lattice (a = 5.016, b = 3.715, c = 7.040 Å), and is 6.9 Å thick, with its lowest 44% of atoms held and Ni outermost. In rev-vdW-DF2 it had the lowest surface energy, by only 1 to 3%, of 57 endings of 9 low-index faces that aren't polar, each in its smallest cell, at chemical potentials midway between those of the film's equilibria with its two neighbouring solids. In rev-vdW-DF2's tests of this slab with Cl, CO and an adatom, a finer k-mesh than the energies' moved an energy of adsorption by up to 0.007 eV (0.5%), a wider cell (where the site was the same) by 0.009 eV (0.7%), and more held layers by 0.07 eV (5.0%), where the percentages are of those energies' mean size. The film is taken to be this form of the crystal, though it may grow in another, or be amorphous.", "method": "Plane-wave PAW DFT in our DFT code. rev-vdW-DF2 made the structures and vibrations, from starts that learned potentials proposed, and r²SCAN+rVV10, optB88-vdW and RPBE are single points on those structures. optB88-vdW is close kin to rev-vdW-DF2, so their agreement shows little, and RPBE has no dispersion, so it binds large fragments too weakly. A star marks what is adsorbed. Each fragment is alone in its cell on a clean face, where a film that grows is crowded and rough. Energies are electronic, with no zero-point energy unless they say so. The slab is Ni48Si24, with its lowest 32 atoms held, in a cell of 1.05 nm² by 25 Å, with a dipole correction. Its k-mesh is 2×2 shifted for structures and 3×3 for energies, which are extrapolated from a Gaussian smearing of 0.2 eV. Each energy had a search for lower electronic states. rev-vdW-DF2's also tested for a magnet, and the other methods have spin only where it found one. Wavenumbers are with the slab held still, so by the reduced mass the stretch of a bond to one of its atoms is too low, by up to about half where that atom is much the lighter. Reactants and products are each at their lowest found, and apart, from runs that aren't among those timed here. Atoms count as bonded within 1.22 times the sum of their covalent radii plus 0.1 Å, and hollows of different stacking aren't told apart.", "search": "The learned potential PET-MAD began 18 scans and 40 guesses with the bonds half made, and refined the lowest, which it also tried at 24 other places. Another learned potential climbed from 32 copies of the lowest tops. DFT tried 2 of the lowest paths, and a lower one may exist. Moves between sites and conformers are taken to be faster than the step. One calculator jumped between all these structures, which is the likely cause of any warning on its trajectory's energy.", "known_errors": ["Against 15 barriers of small molecules on Ru, Rh, Ir and NiAl, derived from measurements (three are those of functionals that match molecular beams, one of them RPBE), the mean absolute error was 0.41 eV (46% of the mean size) in rev-vdW-DF2, 0.50 (55%) in r²SCAN+rVV10, 0.35 (39%) in optB88-vdW and 0.16 (18%) in RPBE. On average rev-vdW-DF2 put the 7 from the gas 0.56 eV (77%) too low, the 5 splittings on the surface 0.29 eV (31%) too low and the 3 recombinations 0.28 eV (22%) too high. In rev-vdW-DF2, 29 differences between them of over 0.2 eV (0.87 on average) were 58% off, and 86% had the right sign. So rev-vdW-DF2 missed our pass mark (0.2 eV and 25%, with differences under 50% off and 85% right in sign). RPBE met it. Trends between faces are barely tested. No measured case had a halogen, a precursor or a large ligand, or was on Mo or a silicide.", "A random 162 steps were searched again on PET-MAD alone, about three times as hard and from another seed. In rev-vdW-DF2 its top was over 0.1 eV lower (about 14% of a typical barrier) in 24, and that much higher in 11. Only 10 of the lower ones were converged saddles that lead to the products, and those were at most 0.5 eV lower.", "As a test of the program alone, VASP made r²SCAN+rVV10 single points on the same structures for 1099 steps of smaller fragments without spin. Its barriers differed from our DFT code's by a mean 0.004 eV (0.6% of their mean size), and by at most 0.03."], "outcome": "The top is a saddle that was converged on DFT's forces, with a negative curvature along its mode. DFT relaxations from its two sides gave the structures before and after it. Those could stop at 0.05 eV/Å, so either may be a shelf and no true minimum.", "top_above_the_reactants_eV": {"rev-vdW-DF2": 0.2, "r²SCAN+rVV10": 0.18, "optB88-vdW": 0.25, "RPBE": 0.16, "range": "0.09 eV, 46% of their mean size (0.07 eV without RPBE)"}, "reaction_energy_eV": {"rev-vdW-DF2": 0.03, "r²SCAN+rVV10": 0.0, "optB88-vdW": 0.09, "RPBE": 0.0, "range": "0.09 eV, of values near zero (0.09 eV without RPBE)", "signs": "too near zero to tell"}, "rates": {"about": "By transition-state theory, at kT/h over the highest in free energy of the top and the two sides, with no tunnelling, diffusion or count of equivalent paths. Where two fragments meet, a constant is per site, and is to be multiplied by both coverages. The adsorbate's atoms vibrate harmonically on a rigid slab, with imaginary modes and those under 50 cm⁻¹ raised to that, which understates the entropy of what is loosely bound.", "°C": [200, 300, 400], "forward": {"rev-vdW-DF2_zero_point_change_to_the_top_eV": -0.06, "rev-vdW-DF2_prefactor_over_the_top_at_300_°C_per_s": "1.9e+13", "log10_rate_constant_per_s": {"rev-vdW-DF2": [11.7, 12.0, 12.3], "r²SCAN+rVV10": [11.9, 12.2, 12.4], "optB88-vdW": [11.2, 11.6, 12.0], "RPBE": [12.2, 12.4, 12.6], "range": [1.0, 0.8, 0.6], "range_without_RPBE": [0.7, 0.6, 0.4]}}, "backward": {"rev-vdW-DF2_zero_point_change_to_the_top_eV": -0.02, "rev-vdW-DF2_prefactor_over_the_top_at_300_°C_per_s": "7.5e+12", "log10_rate_constant_per_s": {"rev-vdW-DF2": [11.2, 11.6, 11.8], "r²SCAN+rVV10": [11.1, 11.4, 11.7], "optB88-vdW": [11.4, 11.7, 11.9], "RPBE": [11.3, 11.6, 11.8], "range": [0.3, 0.3, 0.2], "range_without_RPBE": [0.3, 0.3, 0.2]}}}, "in_rev-vdW-DF2": {"apart": {"cyclo[C(CH2CH3)(SiH2)CHCHCHCH]*": "Si to 3 Ni and 2 Si; H to 1 Ni (×2); C to 1 Ni (×4)", "cyclo[C(CH2CH3)(SiH)CHCHCHCH]*": "Si to 3 Ni and 3 Si; H to 1 Ni; C to 1 Ni (×4)", "H*": "H to 2 Ni"}, "along_the_path": {"before": {"eV_against_the_top_on_the_structures_mesh": -0.07, "parting_Si9–H10_Å": 1.73, "bonded": "Si to 3 Ni and 3 Si; H to 1 Ni (×2); C to 1 Ni (×4)"}, "top": {"eV_against_the_top_on_the_structures_mesh": 0.0, "parting_Si9–H10_Å": 2.16, "bonded": "Si to 3 Ni and 3 Si; H to 1 Ni (×2); C to 1 Ni (×4)"}, "after": {"eV_against_the_top_on_the_structures_mesh": -0.21, "parting_Si9–H10_Å": 2.93, "bonded": "Si to 3 Ni and 3 Si; H to 2 Ni; H to 1 Ni; C to 1 Ni (×4)"}}, "at_the_top": {"bonds_to_the_slab_Å": {"Si9–Ni(s)": [2.25, 2.27, 2.43], "Si9–Si(s)": [2.63, 2.63, 2.88], "H10–Ni(s)": [1.53], "H11–Ni(s)": [1.59], "C12–Ni(s)": [2.1], "C14–Ni(s)": [2.1], "C16–Ni(s)": [2.1], "C18–Ni(s)": [2.09]}, "own_bonds_Å": {"C1–C5": 1.53, "C5–C8": 1.56, "C8–Si9": 1.95, "Si9–H11": 1.75, "C8–C12": 1.53, "C12–C14": 1.42, "C14–C16": 1.48, "C8–C18": 1.53, "C16–C18": 1.42}, "bader_charge_e": -0.07, "bader_charges_e": {"C1": 0.03, "C5": 0.05, "C8": -0.55, "Si9": 1.33, "C12": -0.14, "C14": -0.11, "C16": -0.11, "C18": -0.14}, "work_function_eV": {"clean": 4.95, "with_it": 4.11}, "d_band_centre_of_the_bonded_atoms_when_clean_eV": -1.52, "largest_move_of_a_slab_atom_Å": 0.44, "wavenumbers_cm-1": "480i 71 98 134 152 156 186 221 238 287 310 358 377 418 424 438 528 575 580 727 731 742 772 773 830 855 877 887 909 952 964 1019 1034 1049 1080 1136 1222 1278 1292 1306 1326 1360 1379 1429 1444 1452 1527 1716 2918 2951 2952 3015 3020 3057 3060 3080 3092", "structure_Å": "C1 0.00 0.00 4.53; H2 -0.18 1.08 4.56; H3 1.09 -0.16 4.55; H4 -0.42 -0.43 5.45; C5 -0.65 -0.65 3.31; H6 -1.74 -0.51 3.35; H7 -0.47 -1.74 3.33; C8 -0.14 -0.11 1.93; Si9 -1.11 -1.12 0.57; H10 -1.16 -3.19 1.15; H11 -2.74 -1.07 1.21; C12 -0.36 1.40 1.85; H13 -1.28 1.83 2.26; C14 0.89 2.06 1.90; H15 1.05 3.06 2.31; C16 1.97 1.04 1.90; H17 2.95 1.26 2.31; C18 1.38 -0.24 1.84; H19 1.85 -1.14 2.25; Ni(s) -1.23 -1.25 -1.86; Si(s) -2.83 -2.92 -0.88; Si(s) -1.70 1.09 -0.74; Si(s) 1.13 -1.61 -0.72; Ni(s) -3.18 -0.67 -0.27; Ni(s) -0.57 -3.14 -0.26; Ni(s) -0.08 2.51 0.09; Ni(s) 2.46 0.10 0.09"}}, "run_times": ["a search for a fragment's poses with the learned potential PET-MAD (91 atoms): 824 s on 16 vCPUs (Intel Xeon).", "a search for a step's saddles with the learned potential PET-MAD (91 atoms): 1,653 s on 16 vCPUs (AMD EPYC).", "rev-vdW-DF2 search for a saddle and its ends in our DFT code, with the learned potential PET-MAD choosing the steps (91 atoms): 448 s on 16 vCPUs (AMD EPYC).", "rev-vdW-DF2 relaxation of a slab in our DFT code (72 atoms): 23 s on 16 vCPUs (AMD EPYC).", "rev-vdW-DF2 single point on a slab in our DFT code, with a search for lower electronic states, 3 runs (72 to 91 atoms): 17 to 628 s each on 16 vCPUs (AMD EPYC, Intel Xeon).", "r²SCAN+rVV10 single point on a slab in our DFT code, with a search for lower electronic states, 2 runs (72 to 91 atoms): 100 to 206 s each on 16 vCPUs (AMD EPYC, Intel Xeon).", "optB88-vdW single point on a slab in our DFT code, with a search for lower electronic states, 2 runs (72 to 91 atoms): 37 to 224 s each on 16 vCPUs (AMD EPYC, Intel Xeon).", "RPBE single point on a slab in our DFT code, with a search for lower electronic states, 2 runs (72 to 91 atoms): 30 to 79 s each on 16 vCPUs (AMD EPYC, Intel Xeon).", "searches for saddles and their ends with a learned potential, and not DFT (91 atoms): 25 s on one shared H100.", "rev-vdW-DF2 force constants of an adsorbate by finite differences in our DFT code, 4 runs (91 atoms): 311 to 1,201 s each on 16 vCPUs (AMD EPYC, Intel Xeon)."]}